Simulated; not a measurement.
{"conductor": "RhAl (CsCl type)", "boundary": "Σ17 (530)[001] symmetric tilt boundary", "disorientation_deg": 28.1, "series": ["The resistance of grain boundaries in RhAl (CsCl type): symmetric tilt about [001]", "The resistance of the Σ17 (530)[001] symmetric tilt boundary in cubic conductors"], "method": "Landauer transmission at zero bias between two semi-infinite perfect crystals, from plane-wave PAW DFT in our DFT code, in r²SCAN, PBEsol and LAK (the meta-GGA of Lebeda, Aschebrock and Kümmel), all on one structure. The junction's potential comes from a slab of 196 atoms, with about 15 Å or more of each crystal, k-points that span 57 Å or more, Fermi–Dirac occupations at 300 K and no search for lower electronic states. Each crystal's potential comes from a bulk run of its own. The plane waves fade out smoothly around 450 eV in r²SCAN, 360 eV in PBEsol and 570 eV in LAK. The conductance per area, G, is averaged over the electrons' energies at 300 K, with the atoms at rest, and is summed over 469 inequivalent k-points in r²SCAN, which the program refined. With G₁ and G₂ the perfect crystals' ballistic conductances, the specific resistance is 1/G − (1/G₁ + 1/G₂)/2, a formula that takes the arriving electrons' directions to be randomised. 1 fΩ m² is 10⁻¹⁵ Ω m². In r²SCAN, PBEsol and LAK we left out the program's second self-consistent run, at 300 K and on refined k-points.", "structure_found_by": "The clean boundary is flat, ordered and at 0 K. 392 trials on interatomic potentials, ranked by the learned potential PET-MAD, proposed its forms, at the crystal's own composition. r²SCAN relaxed the best in a periodic bicrystal, whose boundaries are about 15 Å apart, and this is the lowest that ended soundly, or the simplest that ties with it. It was then set between two perfect crystals at r²SCAN's lattice, which were held at the offset of that bicrystal's grains, and r²SCAN relaxed the 21 Å between them again, in a slab with about 7 Å or more of each.", "tests": "On 15 ordered grain boundaries in 11 conductors, 25 Å of each crystal in the slab changed the resistance by at most 0.5%. Relaxing a region about 10 Å thicker around each of those boundaries changed its resistance by at most 2%. As a second code, SIESTA with TBtrans repeated 200 of our smaller ordered boundaries in PBEsol, on the same structures and by the same formula. Of those, 95 had a guest, and 183 were drawn at random. It gave no result on 2 more. Our DFT code's whole resistance differed from SIESTA's by a median 1.3%, and by at most 20%.", "lab_check": "We found no usable measurement of the resistance of a boundary or fault in such a compound. On elemental metals' clean boundaries this method missed its lab check, as in earlier studies, since real polycrystals resisted up to several times as much.", "results": {"r²SCAN": {"specific_resistance_fOhm_m2": 3.41, "conductance_per_fOhm_m2": 0.1743, "perfect_crystal's_ballistic_conductance_per_fOhm_m2": 0.43, "percent_of_channels_reflected": 59.5, "program's_estimate_of_the_k_sum's_error_in_the_conductance_percent": 0.7}, "PBEsol": {"specific_resistance_fOhm_m2": 3.21, "conductance_per_fOhm_m2": 0.1822, "perfect_crystal's_ballistic_conductance_per_fOhm_m2": 0.44, "percent_of_channels_reflected": 58.6, "program's_estimate_of_the_k_sum's_error_in_the_conductance_percent": 0.7}, "LAK": {"specific_resistance_fOhm_m2": 3.81, "conductance_per_fOhm_m2": 0.1607, "perfect_crystal's_ballistic_conductance_per_fOhm_m2": 0.415, "percent_of_channels_reflected": 61.3, "program's_estimate_of_the_k_sum's_error_in_the_conductance_percent": 0.7}}, "range_across_methods_as_percent_of_their_mean": 17.2, "resistivity_that_one_such_boundary_across_a_line_every_10_nm_would_add_uOhm_cm": {"r²SCAN": 34.1, "PBEsol": 32.1, "LAK": 38.1}, "copper_calculated_likewise": {"boundary": "Σ5 (210)[001] symmetric tilt boundary", "specific_resistance_fOhm_m2": {"r²SCAN": 0.142, "PBEsol": 0.14, "LAK": 0.146}, "this_boundary's_over_that": {"r²SCAN": 24, "PBEsol": 23, "LAK": 26}}, "the_boundary": {"about": "In r²SCAN, for the clean boundary in the periodic bicrystal. A bond joins unlike atoms within 3.22 Å. An atom is disturbed if its neighbours lie, as a root mean square, over a tenth of the shortest bond from their places in either grain.", "lattice_constants_A": [2.979, 2.979, 2.979], "energy_J_m2": 1.626, "excess_volume_A3_per_A2": 0.46, "repeat's_area_A2": 51.7, "the_boundary's_plane_is": "no mirror or glide plane", "disturbed_atoms_per_nm2": 36.7, "net_bonds_missing_per_nm2": 15.5, "shortest_distances_A": {"bicrystal": {"Al–Al": 2.67, "Al–Rh": 2.44, "Rh–Rh": 2.67}, "bulk": {"Al–Al": 2.98, "Al–Rh": 2.58, "Rh–Rh": 2.98}}}, "its_electrons": {"method": "r²SCAN", "percent_reflected_at_0.15_eV_below_the_Fermi_level_at_it_and_0.15_eV_above": [64, 59, 58], "least_and_most_Bader_charge_e": {"between_the_crystals": {"Al": [1.56, 2.16], "Rh": [-2.52, -1.68]}, "in_the_lower_crystal": {"Al": 2.15, "Rh": -2.14}}}, "structure": {"repeat_in_the_plane_A": [[2.9785, 0.0, 0.0], [0.0, 17.3677, 0.0]], "lower_crystal": {"fills_the_heights_below_A": 4.182, "vectors_A": [[2.9785, 0.0, 0.0], [0.0, 17.3677, 0.0], [0.0, -6.6406, 0.5108]], "atoms_A": [["Rh", 0.0, 0.6, 5.459], ["Al", 1.489, 0.089, 7.502]]}, "atoms_between_A": [["Al", 1.489, 5.192, 4.432], ["Rh", 0.0, 13.887, 4.442], ["Al", 1.489, 15.933, 4.945], ["Rh", 0.0, 7.241, 4.941], ["Al", 1.489, 9.29, 5.452], ["Rh", 0.0, 0.606, 5.465], ["Al", 1.489, 2.643, 5.986], ["Rh", 0.0, 11.335, 5.965], ["Al", 1.489, 13.381, 6.484], ["Rh", 0.0, 4.684, 6.472], ["Al", 1.489, 6.733, 6.972], ["Rh", 0.0, 15.434, 6.989], ["Al", 1.489, 0.113, 7.53], ["Rh", 0.0, 8.779, 7.481], ["Rh", 0.0, 2.139, 8.031], ["Al", 1.489, 10.83, 8.011], ["Al", 1.489, 4.168, 8.536], ["Rh", 0.0, 12.873, 8.507], ["Rh", 0.0, 6.226, 8.989], ["Al", 1.489, 14.94, 9.022], ["Al", 1.489, 8.28, 9.531], ["Rh", 0.0, 16.991, 9.563], ["Rh", 0.0, 10.316, 10.02], ["Al", 1.489, 1.632, 10.177], ["Rh", 0.0, 3.678, 10.563], ["Al", 1.489, 12.364, 10.585], ["Rh", 0.0, 14.438, 10.996], ["Al", 1.489, 5.748, 11.019], ["Rh", 0.0, 7.817, 11.567], ["Al", 1.489, 16.501, 11.658], ["Al", 1.489, 9.839, 12.129], ["Rh", 0.0, 1.157, 12.21], ["Rh", 0.0, 11.787, 12.569], ["Al", 1.489, 3.133, 12.687], ["Rh", 0.0, 5.305, 13.01], ["Al", 1.489, 13.972, 13.016], ["Rh", 0.0, 15.966, 13.559], ["Al", 1.489, 7.498, 13.646], ["Al", 1.489, 11.229, 14.829], ["Rh", 0.0, 2.644, 14.856], ["Rh", 0.0, 13.331, 14.861], ["Al", 1.489, 4.731, 14.882], ["Al", 1.489, 0.353, 14.97], ["Rh", 0.0, 9.047, 15.427], ["Rh", 0.0, 15.838, 16.227], ["Al", 1.489, 7.149, 16.301], ["Al", 1.489, 13.828, 16.734], ["Rh", 0.0, 5.08, 16.814], ["Al", 1.489, 2.953, 17.043], ["Rh", 0.0, 11.652, 17.122], ["Al", 1.489, 9.651, 17.517], ["Rh", 0.0, 0.999, 17.526], ["Al", 1.489, 16.328, 18.118], ["Rh", 0.0, 7.616, 18.275], ["Rh", 0.0, 14.239, 18.75], ["Al", 1.489, 5.552, 18.798], ["Al", 1.489, 12.171, 19.143], ["Rh", 0.0, 3.484, 19.218], ["Al", 1.489, 1.452, 19.59], ["Rh", 0.0, 10.143, 19.692], ["Rh", 0.0, 16.803, 20.191], ["Al", 1.489, 8.121, 20.261], ["Al", 1.489, 14.75, 20.732], ["Rh", 0.0, 6.048, 20.8], ["Rh", 0.0, 12.689, 21.24], ["Al", 1.489, 3.98, 21.24], ["Al", 1.489, 10.656, 21.725], ["Rh", 0.0, 1.948, 21.736], ["Al", 1.489, 17.293, 22.236], ["Rh", 0.0, 8.614, 22.283], ["Al", 1.489, 6.558, 22.802], ["Rh", 0.0, 15.249, 22.769], ["Al", 1.489, 13.199, 23.274], ["Rh", 0.0, 4.501, 23.296], ["Al", 1.489, 2.457, 23.781], ["Rh", 0.0, 11.158, 23.791], ["Al", 1.489, 9.12, 24.315], ["Rh", 0.0, 0.421, 24.299], ["Al", 1.489, 15.748, 24.817], ["Rh", 0.0, 7.067, 24.82]], "upper_crystal": {"fills_the_heights_above_A": 25.07, "vectors_A": [[-2.9785, 0.0, 0.0], [0.0, -17.3677, 0.0], [0.0, 6.6406, 0.5108]], "atoms_A": [["Rh", 2.979, 16.768, 20.218], ["Al", 1.489, 17.279, 22.261]]}}, "run_times": ["r²SCAN relaxation between two leads, in our DFT code (136 atoms): 163 s on 32 vCPUs (AMD EPYC).", "r²SCAN transmission in our DFT code (196 atoms): 184 s on one H100.", "PBEsol transmission in our DFT code (196 atoms): 1,797 s on 32 vCPUs (AMD EPYC).", "LAK transmission in our DFT code (196 atoms): 225 s on one H100."]}